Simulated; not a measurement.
{"title": "Ru dissolved in Mo₃Si", "series": ["Guests in Mo₃Si, between the sites", "Guests in Mo₃Si, on the Mo site", "Guests in Mo₃Si, on the Si site", "Ru in silicides, between the sites", "Ru in silicides, on a metal's site", "Ru in silicides, on a non-metal's site"], "method": "Plane-wave PAW DFT in our DFT code, in a neutral periodic cell of the ideal crystal, of fixed size, at 0 K, with no zero-point energy or spin–orbit coupling. The learned potential PET-MAD-S 1.6 proposed starting structures, and gives none of the values. r²SCAN relaxed them with quicker settings: a 2×2×2 k-mesh, a smearing of 0.2 eV, coarser grids, larger cores for a host's late metals, and plane waves that fade out around 390 eV. r²SCAN's energies are single points at those structures, on a 5×5×5 mesh (interpolated from a coarser one) with that cutoff at 450 eV and a search for lower electronic and magnetic states, and are extrapolated from a smearing of 0.1 eV to none. PBEsol, RPBE and optB86b-vdW gave single points on the coarse mesh, with spin only where r²SCAN has moments and with those structures stretched to each one's own lattice, and take r²SCAN's correction for the mesh.", "definitions": "A solution energy is that of putting one guest atom in the crystal, and is positive where that costs energy. The guest comes from hexagonal close-packed Ru. A removed host atom goes to a reservoir at either of two limits. Each is where the host meets that pure element (body-centred cubic Mo; diamond-cubic Si) or, if that comes first, where the other element's vacancies cost nothing. Each method has its own limits, which are named as in r²SCAN. These are outer bounds, which ignore antisites, the host's other compounds and any that the guest would form. A relaxation volume is by how much the defect would swell a free crystal, from the cell's pressure. The strain energy is roughly what that swelling would take off the solution energy, and hasn't been taken off. A route's highest saddle includes the making of any vacancy, and so is its activation energy in equilibrium, along its easiest direction. Routes and sites that aren't listed aren't compared, and may be lower.", "known_errors": "These solution energies haven't been checked against measurements. Interstitials' barriers in compounds haven't been checked against measurements. In compounds, activation energies were on average 51% off the measured ones, and 9 of 10 were too high. That misses our mark for the values. In tests, a final mesh 1.6 times as dense moved 9 solution energies by 0.03 eV on average (0.9% of their size, and 0.06 eV at most). Cells of twice the size moved 15 solution energies by 0.05 eV on average (1.4% of their size, and 0.19 eV at most). VASP in our DFT code's place moved 9 solution energies by 0.01 eV on average (0.3% of their size, and 0.03 eV at most).", "doubts": ["Some of these results are doubtful; see the notes after them."], "host": {"name": "Mo₃Si", "structure": "Cr₃Si type (A15)", "space_group": "Pm-3n (223)", "r²SCAN lattice constants, Å": [4.884, 4.884, 4.884], "r²SCAN bulk modulus, GPa": 264, "supercell": "128 sites, at least 13.81 Å from their images", "formation energy, eV per atom": {"r²SCAN": -0.33, "PBEsol": -0.37, "RPBE": -0.31, "optB86b-vdW": -0.31}, "r²SCAN mean Bader charges, e": {"Mo": 0.21, "Si": -0.62}, "r²SCAN chemical potentials, in eV from the pure elements'": {"Mo-rich": {"Mo": 0.0, "Si": -1.32}, "Si-rich": {"Mo": -0.44, "Si": 0.0}}}, "sites": {"on the Mo site": {"solution energy, eV": {"against pure Mo": {"r²SCAN": 0.53, "PBEsol": 0.58, "RPBE": 0.5, "optB86b-vdW": 0.55}, "Mo-rich": {"r²SCAN": 0.53, "PBEsol": 0.58, "RPBE": 0.5, "optB86b-vdW": 0.55}, "Si-rich": {"r²SCAN": 0.09, "PBEsol": 0.09, "RPBE": 0.09, "optB86b-vdW": 0.15}}, "agreement": "r²SCAN, PBEsol, RPBE and optB86b-vdW put its value against pure Mo from 0.50 to 0.58 eV, a spread of 15% of r²SCAN's value.", "in r²SCAN": {"guest's nearest atoms' distances, Å": {"Mo": [2.45, 2.46, 2.99, 2.99, 2.99, 2.99, 2.99, 2.99, 2.99, 2.99], "Si": [2.72, 2.72, 2.72, 2.72]}, "guest's Bader charge, e": -0.61, "guest's Bader volume, Å³": 16.1, "guest's moment, μB": 0.0, "relaxation volume, Å³": -1.5, "those distances in the perfect crystal, Å": {"Mo": [2.44, 2.44, 2.99, 2.99, 2.99, 2.99, 2.99, 2.99, 2.99, 2.99], "Si": [2.73, 2.73, 2.73, 2.73]}, "guest's distance from the site, Å": 0.0, "largest move of a host atom, Å": 0.02, "strain energy of the fixed cell, eV": 0.0, "atoms around the guest (x y z from it, Å)": "Mo -2.45 0.00 0.00; Mo 2.46 0.00 0.00; Si -1.21 0.00 2.43; Si -1.21 0.00 -2.43; Si 1.21 -2.43 0.00; Si 1.21 2.43 0.00; Mo -1.22 -2.44 1.22; Mo -1.22 2.44 1.22; Mo -1.22 -2.44 -1.22; Mo -1.22 2.44 -1.22; Mo 1.23 -1.22 2.44; Mo 1.23 -1.22 -2.44; Mo 1.23 1.22 2.44; Mo 1.23 1.22 -2.44"}}, "on the Si site": {"solution energy, eV": {"against pure Si": {"r²SCAN": 1.85, "PBEsol": 1.96, "RPBE": 1.67, "optB86b-vdW": 1.72}, "Mo-rich": {"r²SCAN": 0.53, "PBEsol": 0.48, "RPBE": 0.45, "optB86b-vdW": 0.49}, "Si-rich": {"r²SCAN": 1.85, "PBEsol": 1.96, "RPBE": 1.67, "optB86b-vdW": 1.72}}, "agreement": "r²SCAN, PBEsol, RPBE and optB86b-vdW put its value against pure Si from 1.67 to 1.96 eV, a spread of 16% of r²SCAN's value.", "in r²SCAN": {"guest's nearest atoms' distances, Å": {"Mo": [2.75, 2.75, 2.75, 2.75, 2.75, 2.75, 2.75, 2.75, 2.75, 2.75, 2.75, 2.75]}, "guest's Bader charge, e": -0.89, "guest's Bader volume, Å³": 16.3, "guest's moment, μB": 0.0, "relaxation volume, Å³": 3.2, "those distances in the perfect crystal, Å": {"Mo": [2.73, 2.73, 2.73, 2.73, 2.73, 2.73, 2.73, 2.73, 2.73, 2.73, 2.73, 2.73]}, "guest's distance from the site, Å": 0.0, "largest move of a host atom, Å": 0.02, "strain energy of the fixed cell, eV": 0.0, "atoms around the guest (x y z from it, Å)": "Mo 1.24 0.00 -2.46; Mo 1.24 0.00 2.46; Mo -1.24 0.00 -2.46; Mo -1.24 0.00 2.46; Mo 0.00 -2.46 1.24; Mo -2.46 1.24 0.00; Mo 0.00 -2.46 -1.24; Mo -2.46 -1.24 0.00; Mo 0.00 2.46 1.24; Mo 0.00 2.46 -1.24; Mo 2.46 1.24 0.00; Mo 2.46 -1.24 0.00"}}, "added, as an interstitial": {"solution energy, eV": {"r²SCAN": 6.01, "PBEsol": 6.01, "RPBE": 5.51, "optB86b-vdW": 5.73}, "agreement": "r²SCAN, PBEsol, RPBE and optB86b-vdW put it from 5.51 to 6.01 eV, a spread of 8% of r²SCAN's value.", "in r²SCAN": {"form": "The guest lies off the sites, 0.99 Å from the nearest. Empty or shared site: Mo (1.0 Å from the guest). An atom of Mo (3.0 Å from the guest) stands on a site of Si. An atom of Si lies off the sites, 2.11 Å from the guest.", "guest's nearest atoms' distances, Å": {"Si": [2.11, 2.25, 2.65], "Mo": [2.44, 2.57, 2.6, 2.62, 2.65]}, "guest's Bader charge, e": -1.64, "guest's Bader volume, Å³": 16.7, "guest's moment, μB": 0.0, "relaxation volume, Å³": 22.4, "atoms around the guest (x y z from it, Å)": "Si -0.63 0.02 -2.01; Si -0.31 1.40 1.74; Mo 1.04 -1.37 1.73; Mo -1.48 -1.30 1.66; Mo 2.25 1.26 0.33; Mo -0.29 2.41 -1.01; Si 2.16 -1.23 -0.91; Mo -0.24 -2.43 -1.01; Mo -2.67 1.24 0.28; Mo -2.60 -1.18 -0.93; Mo 2.07 1.19 -2.16", "strain energy of the fixed cell, eV": 0.22}}}, "compared": {"Mo-rich": {"lowest of these sites": {"r²SCAN": "Si site", "PBEsol": "Si site", "RPBE": "Si site", "optB86b-vdW": "Si site"}, "each route's highest saddle over the guest on its lowest site, eV": {"as an interstitial": {"r²SCAN": 7.0, "PBEsol": 7.1, "RPBE": 6.56, "optB86b-vdW": 6.74}, "by Mo vacancies": {"r²SCAN": 4.82, "PBEsol": 4.99, "RPBE": 4.44, "optB86b-vdW": 4.63}}, "lowest of these routes": {"r²SCAN": "by Mo vacancies", "PBEsol": "by Mo vacancies", "RPBE": "by Mo vacancies", "optB86b-vdW": "by Mo vacancies"}}, "Si-rich": {"lowest of these sites": {"r²SCAN": "Mo site", "PBEsol": "Mo site", "RPBE": "Mo site", "optB86b-vdW": "Mo site"}, "each route's highest saddle over the guest on its lowest site, eV": {"as an interstitial": {"r²SCAN": 7.44, "PBEsol": 7.49, "RPBE": 6.91, "optB86b-vdW": 7.09}, "by Mo vacancies": {"r²SCAN": 4.38, "PBEsol": 4.39, "RPBE": 3.97, "optB86b-vdW": 4.16}}, "lowest of these routes": {"r²SCAN": "by Mo vacancies", "PBEsol": "by Mo vacancies", "RPBE": "by Mo vacancies", "optB86b-vdW": "by Mo vacancies"}}}, "notes_on_the_results": {"doubts": ["The route by Mo vacancies has doubts, which its own record lists."]}, "run_times": ["r²SCAN relaxation of the perfect supercell, in our DFT code (128 atoms): 153 s on 16 vCPUs (Intel Xeon).", "r²SCAN single points at the full cutoff, on the fine mesh with a search for lower electronic states, and on the coarse mesh, in our DFT code, 5 runs (128 to 129 atoms): 41 to 51 s each on one H100.", "single points in PBEsol, RPBE, optB86b-vdW, in our DFT code, 4 runs (128 to 129 atoms): 12 to 20 s each on one H100.", "relaxations of a reference crystal or molecule in each functional, in our DFT code, 8 runs (1 to 8 atoms): 5 to 21 s each on 8 vCPUs (AMD EPYC).", "a search for single sites' forms with the learned potential PET-MAD-S 1.6, which only proposes structures, 2 runs (128 atoms): 104 to 110 s each on 4 vCPUs (AMD EPYC).", "r²SCAN relaxations of one site, in our DFT code, 2 runs (128 atoms): 325 to 450 s each on 8 vCPUs (AMD EPYC 9755).", "a search for forms and paths with the learned potential PET-MAD-S 1.6, which only proposes structures (129 atoms): 1,719 s on 8 vCPUs (AMD EPYC).", "a stretch of the search for the lowest path, which is many r²SCAN relaxations and elastic bands, in our DFT code (129 atoms): 295 s on one H100."]}